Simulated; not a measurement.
{"formula": "LiMg2RuH7", "space_group": "P6_3/mmc", "property": "Seebeck coefficient against doping and temperature", "of": {"carriers": "electrons"}, "method": {"name": "Boltzmann equation at a constant relaxation time, on r²SCAN's bands with spin–orbit coupling", "program": "The DFT code and BoltzTraP2 26.3.1", "known_error": "In our only tests with gaps over 1 eV in r²SCAN, on three oxides and TiCoSb, whose gaps reach 2.2 eV, it fell short of all 14 measured coefficients, typically by a third. Our checks add no k-points between the lines that a note describes, so a value can occasionally be off by several times what they show, above all where many bands cross near an edge, as in a supercell."}, "notes": ["Each mass is that of one parabolic band with as many electrons and the same conductivity or Seebeck coefficient.", "The values without an axis are for grains of all orientations side by side.", "While one sign of carrier conducts, the coefficient depends on how the relaxation time changes with energy, and not on its length. The second set of values has scattering in proportion to the density of states, which in doped crystals missed measurements by more, nearly always falling short, and sometimes had the wrong sign.", "The highest power factor is sought among the dopings of 10¹⁷ to 10²¹ per cm³ that give the coefficient the carriers' own sign, and leave the Fermi level within 0.5 eV of the gap.", "Doping only moves the Fermi level in the static crystal's bands, which is crude at 10²¹ per cm³. Phonon drag and polarons are left out, and whether the crystal can be so doped or so heated isn't calculated.", "The remaining notes are on the crystal's structure and ground state.", "The gap in r²SCAN is typically 20 to 30% too narrow, by our tests."], "values": {"net_doping_per_cm3": [1e+18, 1e+19, 1e+20, 1e+21], "seebeck_coefficient_microvolt_per_K": {"300 K": [-567, -369, -181, -51], "600 K": [-654, -456, -262, -97], "900 K": [-708, -509, -313, -136]}, "seebeck_coefficient_with_scattering_by_density_of_states_microvolt_per_K": {"300 K": [-524, -327, -144, -28], "600 K": [-608, -410, -216, -52], "900 K": [-654, -456, -260, -81]}, "seebeck_coefficient_by_axis_microvolt_per_K": {"a": {"300 K": [-566, -369, -181, -49], "600 K": [-653, -455, -260, -95], "900 K": [-704, -506, -310, -132]}, "c": {"300 K": [-568, -371, -183, -55], "600 K": [-660, -462, -268, -106], "900 K": [-718, -520, -324, -150]}}, "conductivity_over_relaxation_time_1e18_per_ohm_m_s": {"300 K": [0.036, 0.35, 3.5, 33], "600 K": [0.034, 0.34, 3.4, 31], "900 K": [0.032, 0.32, 3.2, 29]}, "conductivity_over_relaxation_time_by_axis_1e18_per_ohm_m_s": {"a": {"300 K": [0.042, 0.42, 4.1, 38], "600 K": [0.04, 0.4, 4.0, 36], "900 K": [0.037, 0.37, 3.7, 33]}, "c": {"300 K": [0.023, 0.23, 2.3, 23], "600 K": [0.023, 0.23, 2.3, 22], "900 K": [0.022, 0.22, 2.2, 21]}}, "fermi_level_above_the_conduction_band_bottom_eV": {"300 K": [-0.11, -0.04, 0.03, 0.2], "600 K": [-0.27, -0.15, -0.02, 0.18], "900 K": [-0.45, -0.27, -0.08, 0.16]}, "conductivity_mass_in_electron_masses": {"300 K": [0.79, 0.79, 0.8, 0.86], "600 K": [0.82, 0.82, 0.83, 0.9], "900 K": [0.88, 0.88, 0.88, 0.97]}, "seebeck_mass_in_electron_masses": {"300 K": [1.8, 1.8, 1.8, 1.7], "600 K": [1.7, 1.7, 1.7, 1.7], "900 K": [1.8, 1.8, 1.8, 1.8]}, "highest_power_factor_over_relaxation_time_1e10_W_per_m_K2_s": {"300 K": 12, "600 K": 32, "900 K": 54}, "doping_at_that_power_factor_per_cm3": {"300 K": 2e+20, "600 K": 5e+20, "900 K": 9e+20}, "seebeck_coefficient_at_that_power_factor_microvolt_per_K": {"300 K": -137, "600 K": -142, "900 K": -146}, "gap_of_these_bands_eV": 3.51}, "structure": {"cell": {"a": 4.676, "c": 10.605}, "sites": [["Li", "2b", 0, 0, 0.25], ["Mg", "4f", "1/3", "2/3", 0.0755], ["Ru", "2a", 0, 0, 0], ["H", "2c", "1/3", "2/3", 0.25], ["H", "12k", 0.1658, 0.3316, 0.5951]], "relaxed_in": "r²SCAN", "starting_structure": "a measured one, of the deuterated compound, from the Crystallography Open Database"}, "ground_state": {"method": "r²SCAN", "program": "dft", "energy_above_hull_meV_per_atom": 0, "magnetic_order": "none"}, "notes_on_the_results": {"notes": ["The bands have a gap of 3.51 eV, against a gap of 3.53 eV without spin–orbit coupling.", "Within 0.3 eV of their bottom, the conduction bands have minima at M (3 valleys). Valleys with a barrier of under 15 meV between them count as one. Where two bands cross, the interpolation can make the crossing look like a valley.", "The sums count the calculated bands' states within 1.2 eV of the band edges, with BoltzTraP2's limit on the Fermi function's argument (fd._FD_XMAX) set to 60. For the second set, our script finds the mean squared velocity at each energy in bins of 0.005 meV, on up to eight randomly shifted k-meshes.", "BoltzTraP2 interpolated the bands from 189 k-points that symmetry leaves distinct, and misses further points near the edges by about 1 meV. The crystal's lattice planes lie up to 10.6 Å apart, so each k-point near a band edge was put on a line of 16 across the zone, at right angles to those planes. As a check, the sums were repeated with lines of half as many, and with a Fourier series that is smoother from one line to the next, each time with other random shifts. That changes the given tables of Seebeck coefficients and conductivities by 3% or less, with a coefficient's size taken as at least 86 μV/K and at most 500."]}, "run_times": {"this_property": ["r²SCAN+SOC single point with band energies, 3 runs (22 atoms, 75 k-points): from 8 s (bands at 30 k-points) to 24 s (bands at 58 k-points) on 16 vCPUs (Intel Xeon), summing to 46 s.", "r²SCAN+SOC single point with band energies (22 atoms, 75 k-points, bands at 122 k-points): 37 s on 16 vCPUs (Intel Xeon).", "BoltzTraP2, band interpolation and Boltzmann transport, 3 runs (22 atoms, 14 bands): from 20 s (189 irreducible k-points) to 23 s (117 irreducible k-points) on 4 vCPUs (AMD EPYC), summing to 63 s.", "BoltzTraP2, band interpolation and search for valleys (22 atoms, 14 bands, 73 irreducible k-points): 2 s on 4 vCPUs (AMD EPYC).", "Together these used 26 vCPU-minutes."]}}